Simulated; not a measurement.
{"formula": "MgSb2H2F14", "space_group": "Pnma", "property": "Mössbauer parameters", "of": {"nucleus": "121Sb"}, "method": {"name": "r²SCAN", "program": "dft", "known_error": "In our tests its isomer shifts missed 16 measured ones by 0.5 mm/s on average, and its quadrupole couplings missed 83 measured ones of various elements, three of them Sb's, by 10% in the median."}, "notes": ["The parameters are for atoms at rest. Velocities are for the γ ray of 37.13 keV. The coupling is eQVzz, for the ground level's tabulated quadrupole moment Q of −543 mb (Stone, IAEA, INDC(NDS)-0833, 2021). A site's number counts its element's sites in the structure's order.", "The isomer shift is against InSb, from the density at the nucleus by a straight line that is fitted to the measured shifts of 16 sites. In our tests that line put InSb itself at +0.47 mm/s, and not at zero. How well it ranks similar crystals hasn't been tested.", "Spin–orbit coupling is left out, which can move the gradients at and beside Sb. In our tests it moved some heavy elements' by next to nothing, and Bi's in Bi₂Se₃ by over half.", "The remaining notes are on the crystal's structure and ground state.", "The gap of a halide in r²SCAN is typically 25 to 35% too narrow, by our tests."], "structure": {"cell": {"a": 12.873, "b": 12.352, "c": 6.717}, "sites": [["Mg", "4c", 0.0912, 0.25, 0.2764], ["Sb", "4a", 0, 0, 0], ["Sb", "4c", 0.3318, 0.25, 0.9666], ["H", "8d", 0.0865, 0.0932, 0.5728], ["F", "4c", 0.2196, 0.25, 0.79], ["F", "4c", 0.2368, 0.25, 0.1927], ["F", "4c", 0.4388, 0.25, 0.7763], ["F", "4c", 0.4412, 0.25, 0.1687], ["F", "8d", 0.0257, 0.027, 0.7247], ["F", "8d", 0.0637, 0.1361, 0.0692], ["F", "8d", 0.1208, 0.1331, 0.4693], ["F", "8d", 0.1285, 0.5671, 0.0189], ["F", "8d", 0.1679, 0.5991, 0.4841]], "relaxed_in": "r²SCAN", "starting_structure": "a measured one from the Crystallography Open Database"}, "values": {"sites": {"Sb1": {"isomer_shift_mm_per_s": 9.99, "quadrupole_coupling_mm_per_s": 6.79, "Vzz_1e21_V_per_m2": -15.5, "asymmetry": 0.45, "Vzz_axis": "towards a neighbouring F"}, "Sb2": {"isomer_shift_mm_per_s": 9.92, "quadrupole_coupling_mm_per_s": 4.14, "Vzz_1e21_V_per_m2": -9.44, "asymmetry": 0.72, "Vzz_axis": "along b (towards a neighbouring F)"}}, "mean_isomer_shift_mm_per_s": 9.95}, "ground_state": {"method": "r²SCAN", "program": "dft", "energy_above_hull_meV_per_atom": 4, "magnetic_order": "none"}, "notes_on_the_results": {"notes": ["By Löwdin's projections, Sb1's valence shell holds 0.87 s and 1.43 p electrons, of which the p orbital along the axis of Vzz holds 0.47 electrons, and the two across it 0.48 each on average; Sb2's valence shell holds 0.87 s and 1.44 p electrons, of which the p orbital along the axis of Vzz holds 0.48 electrons, and the two across it 0.48 each on average. These counts move charge from anions to cations, so they compare only between sites with like neighbours, and to about 0.03 electron. In our tests an imbalance of under 0.2 electron followed the gradient poorly. In a few test crystals an s electron was worth about −19 mm/s of shift, and a p electron +1."]}, "run_times": {"this_property": ["r²SCAN single point with electric field gradients (76 atoms, 54 k-points): 50 s on 16 vCPUs (AMD EPYC).", "r²SCAN single point (76 atoms, 54 k-points): 43 s on 16 vCPUs (AMD EPYC).", "Together these used 25 vCPU-minutes."]}}